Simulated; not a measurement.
{"formula": "Sn2Nb2O7", "space_group": "C2/m", "property": "dielectric response", "method": {"name": "r²SCAN perturbation theory, at 0 K", "program": "dft", "known_error": "In our tests against measurements, in r²SCAN, electronic permittivities over 5, in transition metals' compounds, were typically 16% too high (12 crystals), and static ones over 40 were from 6 to 130% too high, the largest worst (8, mostly measured at room temperature)."}, "notes": ["The indices and the reflectance, at normal incidence, hold well below the gap and above the vibrations, and the polarisability is by Clausius and Mossotti's relation. A single permittivity is a mean over directions, and the single index and the reflectance follow from the mean electronic permittivity. The principal indices are listed lowest first, and the birefringence is their spread.", "Tensors have x along a and y in the plane of a and b, and a Born tensor is that of the atom at its site's listed position, with a row for each direction of the field. An element's sites are numbered in the structure's order.", "The listed frequencies are harmonic, at Γ and transverse, with each degenerate set given once. Stability away from Γ wasn't calculated.", "The values leave out spin–orbit coupling.", "The remaining notes are on the crystal's structure and ground state.", "The gap in r²SCAN is typically 20 to 30% too narrow, by our tests."], "caution": "Some of these results are doubtful; see the notes after them.", "structure": {"cell": {"a": 8.043, "b": 7.209, "c": 5.433, "beta": 93.94}, "sites": [["Sn", "4g", 0, 0.2641, 0], ["Nb", "4i", 0.2417, 0, 0.5007], ["O", "2c", 0, 0, 0.5], ["O", "4i", 0.3871, 0, 0.7972], ["O", "8j", 0.1977, 0.3111, 0.7021]], "relaxed_in": "r²SCAN", "starting_structure": "a calculated one from the Alexandria database"}, "values": {"static_permittivity": 46.7, "electronic_permittivity": 5.75, "ionic_permittivity": 41.0, "refractive_index": 2.4, "principal_refractive_indices": [2.334, 2.422, 2.439], "birefringence": 0.105, "reflectance_below_the_gap": 0.169, "electronic_polarisability_Å3_per_formula_unit": 23.0, "static_permittivity_tensor": [[62.8, 0, -35.6], [0, 26.0, 0], [-35.6, 0, 51.5]], "electronic_permittivity_tensor": [[5.45, 0, 0], [0, 5.87, 0], [0, 0, 5.95]], "born_charges_e": [{"site": "Sn", "mean": 3.62, "tensor": [[3.73, 0, -0.43], [0, 2.99, 0], [-0.29, 0, 4.13]]}, {"site": "Nb", "mean": 5.97, "tensor": [[5.68, 0, 0.4], [0, 6.44, 0], [-0.17, 0, 5.8]]}, {"site": "O1", "mean": -3.03, "tensor": [[-6.26, 0, 0.12], [0, -1.39, 0], [0.63, 0, -1.43]]}, {"site": "O2", "mean": -2.85, "tensor": [[-2.08, 0, -1.74], [0, -2.73, 0], [-1.87, 0, -3.74]]}, {"site": "O3", "mean": -2.62, "tensor": [[-2.1, -0.47, 0.85], [-0.49, -3.01, 1.29], [1.01, 1.02, -2.74]]}], "infrared_active_frequencies_cm-1": [63, 99, 135, 154, 185, 204, 221, 290, 314, 331, 460, 550, 612, 630, 832], "permittivity_that_each_adds": [26.6, 3.29, 0.12, 3.94, 1.57, 0.28, 0.16, 0.34, 0.73, 0.28, 0.27, 1.5, 1.14, 0.72, 0.04], "other_optical_frequencies_cm-1": [14, 75, 99, 121, 164, 173, 221, 290, 360, 360, 431, 447, 626, 651, 763], "highest_polar_longitudinal_frequency_cm-1": 855}, "ground_state": {"method": "r²SCAN", "program": "dft", "energy_above_hull_meV_per_atom": 100, "magnetic_order": "none"}, "notes_on_the_results": {"notes": ["Of the 41.0 that the ions add to the mean permittivity, 26.6 comes from the vibration at 63 cm⁻¹ (kinetic energy 52% Sn, 30% O and 19% Nb), 3.94 from that at 154 cm⁻¹ (49% Sn, 39% O and 12% Nb) and 3.29 from that at 99 cm⁻¹ (94% O). The polar vibrations' mean frequency, weighted by what each adds and taken over inverse squares, is 75 cm⁻¹.", "The lowest optical vibration's kinetic energy is 44% Nb, 29% O and 28% Sn, and the highest one's 98% O.", "The lowest frequency is too near zero to tell whether the crystal would distort, since for such a vibration a real one under 20 cm⁻¹ can't be told from an imaginary one.", "The structure's symmetry forbids piezoelectricity."]}, "run_times": {"this_property": ["r²SCAN DFPT Γ-point phonons, permittivity and Born charges with their ground state (11 atoms, 96 k-points, further k-points of its own for the field's response): 29 s on 16 vCPUs (AMD EPYC).", "r²SCAN DFPT Γ-point phonons with their ground state (11 atoms, 384 k-points): 48 s on 16 vCPUs (AMD EPYC).", "Together these used 21 vCPU-minutes."]}}